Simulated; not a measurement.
{"step": "ScCp2Cl* + AlCl2* → ScCp2* + AlCl3*", "abbreviations": {"Cp": "cyclopentadienyl, C5H5"}, "face": "Al₃Sc(111)", "about": "Part of a network of reactions for the thermal atomic layer deposition of Al3Sc on itself. The slab was cut from the crystal at rev-vdW-DF2's lattice (a = 4.094 Å), and is 7.3 Å thick, with its lowest 50% of atoms held and Al and Sc outermost. In rev-vdW-DF2 it had the lowest surface energy of 9 endings of 5 low-index faces that aren't polar, each in its smallest cell, at chemical potentials midway between those of the film's equilibria with its two neighbouring solids. In rev-vdW-DF2's tests of this slab with Cl, CO and an adatom, a finer k-mesh than the energies' moved an energy of adsorption by up to 0.03 eV (2.3%), a wider cell (where the site was the same) by 0.04 eV (2.8%), and more held layers by 0.11 eV (7.6%), where the percentages are of those energies' mean size.", "method": "Plane-wave PAW DFT in our DFT code. rev-vdW-DF2 made the structures and vibrations, from starts that learned potentials proposed, and r²SCAN+rVV10, optB88-vdW and RPBE are single points on those structures. optB88-vdW is close kin to rev-vdW-DF2, so their agreement shows little, and RPBE has no dispersion, so it binds large fragments too weakly. A star marks what is adsorbed. Each fragment is alone in its cell on a clean face, where a film that grows is crowded and rough. Energies are electronic, with no zero-point energy unless they say so. The slab is Al84Sc28, with its lowest 56 atoms held, in a cell of 2.03 nm² by 27.5 Å, with a dipole correction. Its k-mesh is 2×2 shifted for structures and 2×2 shifted for energies, which are extrapolated from a Gaussian smearing of 0.2 eV. Each energy had a search for lower electronic states. rev-vdW-DF2's also tested for a magnet, and the other methods have spin only where it found one. Wavenumbers are with the slab held still, so by the reduced mass the stretch of a bond to one of its atoms is too low, by up to about half where that atom is much the lighter. Reactants and products are each at their lowest found, and apart, from runs that aren't among those timed here. For a metal complex that any cycle doses, a whole silane, H2, O2, O3 and N2O, that is only among the forms in which it lands from the gas. Atoms count as bonded within 1.22 times the sum of their covalent radii plus 0.1 Å, and hollows of different stacking aren't told apart.", "search": "The learned potential PET-MAD began 18 scans and 40 guesses with the bonds half made, and refined the lowest, which it also tried at 24 other places. Another learned potential climbed from 32 copies of the lowest tops. DFT tried 5 of the lowest paths, and a lower one may exist. Moves between sites and conformers are taken to be faster than the step. One calculator jumped between all these structures, which is the likely cause of any warning on its trajectory's energy.", "known_errors": ["Against 15 barriers of small molecules on Ru, Rh, Ir and NiAl, derived from measurements (three are those of functionals that match molecular beams, one of them RPBE), the mean absolute error was 0.41 eV (46% of the mean size) in rev-vdW-DF2, 0.50 (55%) in r²SCAN+rVV10, 0.35 (39%) in optB88-vdW and 0.16 (18%) in RPBE. On average rev-vdW-DF2 put the 7 from the gas 0.56 eV (77%) too low, the 5 splittings on the surface 0.29 eV (31%) too low and the 3 recombinations 0.28 eV (22%) too high. In rev-vdW-DF2, 29 differences between them of over 0.2 eV (0.87 on average) were 58% off, and 86% had the right sign. So rev-vdW-DF2 missed our pass mark (0.2 eV and 25%, with differences under 50% off and 85% right in sign). RPBE met it. Trends between faces are barely tested. No measured case had a halogen, a precursor or a large ligand, or was on Mo or a silicide.", "In all 26 whole reactions that were checked against tabulated enthalpies (of metal halides, carbonyls and RuO₄), all four methods put the way from the gaseous precursor to the film too far uphill, by a mean 1.6 to 1.9 eV a molecule (47% to 57% of the mean size). Their spread doesn't show this error, and how it's shared among the steps is unknown.", "A random 162 steps were searched again on PET-MAD alone, about three times as hard and from another seed. In rev-vdW-DF2 its top was over 0.1 eV lower (about 14% of a typical barrier) in 24, and that much higher in 11. Only 10 of the lower ones were converged saddles that lead to the products, and those were at most 0.5 eV lower.", "As a test of the program alone, VASP made r²SCAN+rVV10 single points on the same structures for 1099 steps of smaller fragments without spin. Its barriers differed from our DFT code's by a mean 0.004 eV (0.6% of their mean size), and by at most 0.03."], "outcome": "The top is a saddle that was converged on DFT's forces, with a negative curvature along its mode. DFT relaxations from its two sides gave the structures before and after it. Those could stop at 0.05 eV/Å, so either may be a shelf and no true minimum.", "top_above_the_reactants_eV": {"rev-vdW-DF2": 0.4, "r²SCAN+rVV10": 0.49, "optB88-vdW": 0.44, "RPBE": 0.67, "range": "0.27 eV, 54% of their mean size (0.09 eV without RPBE)"}, "reaction_energy_eV": {"rev-vdW-DF2": 0.22, "r²SCAN+rVV10": 0.26, "optB88-vdW": 0.32, "RPBE": 0.68, "range": "0.46 eV, 124% of their mean size (0.10 eV without RPBE)", "signs": "agree"}, "rates": {"about": "By transition-state theory, at kT/h over the highest in free energy of the top and the two sides, with no tunnelling, diffusion or count of equivalent paths. Where two fragments meet, a constant is per site, and is to be multiplied by both coverages. The adsorbate's atoms vibrate harmonically on a rigid slab, with imaginary modes and those under 50 cm⁻¹ raised to that, which understates the entropy of what is loosely bound.", "°C": [200, 300, 400], "forward": {"rev-vdW-DF2_zero_point_change_to_the_top_eV": -0.03, "rev-vdW-DF2_prefactor_over_the_top_at_300_°C_per_s": "3.0e+12", "log10_rate_constant_per_s": {"rev-vdW-DF2": [8.5, 9.2, 9.7], "r²SCAN+rVV10": [7.6, 8.5, 9.1], "optB88-vdW": [8.2, 8.9, 9.5], "RPBE": [5.6, 6.8, 7.7], "range": [2.9, 2.4, 2.0], "range_without_RPBE": [0.9, 0.7, 0.6]}}, "backward": {"rev-vdW-DF2_zero_point_change_to_the_top_eV": 0.01, "rev-vdW-DF2_prefactor_over_the_top_at_300_°C_per_s": "6.4e+12", "log10_rate_constant_per_s": {"rev-vdW-DF2": [10.8, 11.1, 11.4], "r²SCAN+rVV10": [10.2, 10.7, 11.0], "optB88-vdW": [11.5, 11.7, 11.9], "RPBE": [12.8, 12.8, 12.8], "range": [2.6, 2.1, 1.8], "range_without_RPBE": [1.3, 1.0, 0.9]}}}, "in_rev-vdW-DF2": {"apart": {"ScCp2Cl*": "Cl to 1 Sc", "AlCl2*": "Al to 2 Al and 1 Sc; Cl to 1 Sc", "AlCl3*": "Al to 2 Al and 1 Sc; Cl to 1 Al and 1 Sc; Cl to 1 Sc", "ScCp2*": "Sc to 3 Al and 1 Sc; C to 1 Sc (×5)"}, "along_the_path": {"before": {"eV_against_the_top_on_the_structures_mesh": -0.38, "parting_Sc1–Cl22_Å": 2.71, "forming_Cl22–Al23_Å": 5.58, "bonded": "Sc to 2 Al; C to 1 Sc; H to 1 Sc; Cl to 1 Al and 1 Sc; Al to 2 Al and 1 Sc; Cl to 1 Sc"}, "top": {"eV_against_the_top_on_the_structures_mesh": 0.0, "parting_Sc1–Cl22_Å": 5.35, "forming_Cl22–Al23_Å": 3.2, "bonded": "Sc to 2 Al and 1 Sc; C to 1 Sc; H to 1 Sc; Cl to 1 Sc (×2); Al to 2 Al and 1 Sc"}, "after": {"eV_against_the_top_on_the_structures_mesh": -0.08, "parting_Sc1–Cl22_Å": 6.02, "forming_Cl22–Al23_Å": 2.35, "bonded": "Sc to 2 Al and 1 Sc; C to 1 Sc; H to 1 Sc; Cl to 1 Sc (×2); Al to 2 Al and 1 Sc"}}, "at_the_top": {"bonds_to_the_slab_Å": {"Sc1–Al(s)": [3.15, 3.27], "Sc1–Sc(s)": [3.65], "C2–Sc(s)": [2.71], "H3–Sc(s)": [2.17], "Cl22–Sc(s)": [2.44], "Al23–Al(s)": [2.63, 2.86], "Al23–Sc(s)": [2.93], "Cl25–Sc(s)": [2.68]}, "own_bonds_Å": {"Sc1–C2": 2.5, "Sc1–C4": 2.52, "C2–C4": 1.43, "Sc1–C6": 2.48, "C4–C6": 1.41, "Sc1–C8": 2.47, "C6–C8": 1.43, "Sc1–C10": 2.5, "C2–C10": 1.43, "C8–C10": 1.41, "Sc1–C12": 2.5, "Sc1–C14": 2.48, "C12–C14": 1.42, "Sc1–C16": 2.5, "C14–C16": 1.42, "Sc1–C18": 2.49, "C16–C18": 1.42, "Sc1–C20": 2.51, "C12–C20": 1.42, "C18–C20": 1.42, "Al23–Cl24": 2.12, "Al23–Cl25": 2.25}, "bader_charge_e": -0.91, "bader_charges_e": {"Sc1": 1.58, "C2": -0.28, "C4": -0.14, "C6": -0.13, "C8": -0.14, "C10": -0.14, "C12": -0.16, "C14": -0.16, "C16": -0.12, "C18": -0.16, "C20": -0.16, "Cl22": -0.71, "Al23": 1.08, "Cl24": -0.81, "Cl25": -0.83}, "work_function_eV": {"clean": 4.43, "with_it": 4.26}, "d_band_centre_of_the_bonded_atoms_when_clean_eV": 1.96, "largest_move_of_a_slab_atom_Å": 0.19, "wavenumbers_cm-1": "24i 31 37 40 47 48 57 64 69 82 93 95 103 106 111 148 189 190 230 231 242 244 288 322 356 361 504 589 593 595 597 725 761 770 790 799 820 823 825 827 847 853 887 892 936 979 988 1006 1027 1036 1042 1056 1061 1126 1128 1222 1236 1342 1352 1363 1366 1415 1420 1425 1428 2805 3104 3112 3117 3119 3126 3129 3138 3149 3153", "structure_Å": "Sc1 0.00 0.00 2.89; C2 1.06 -2.25 2.62; H3 1.37 -2.94 1.80; C4 -0.11 -2.46 3.41; H5 -0.97 -3.06 3.13; C6 0.07 -1.77 4.63; H7 -0.65 -1.73 5.44; C8 1.35 -1.15 4.60; H9 1.79 -0.55 5.40; C10 1.97 -1.46 3.38; H11 2.97 -1.16 3.06; C12 -1.79 1.73 3.17; H13 -2.62 1.85 2.48; C14 -1.80 0.91 4.33; H15 -2.61 0.26 4.65; C16 -0.59 1.14 5.03; H17 -0.30 0.68 5.97; C18 0.19 2.05 4.28; H19 1.18 2.43 4.54; C20 -0.56 2.43 3.14; H21 -0.26 3.18 2.41; Cl22 2.43 4.72 2.19; Al23 3.89 7.57 2.11; Cl24 4.79 6.83 3.89; Cl25 2.93 9.52 2.65; Sc(s) 0.87 -1.96 -0.06; Al(s) 1.42 0.87 0.08; Al(s) -1.34 -0.10 0.04; Sc(s) 1.97 3.74 0.00; Sc(s) 3.04 9.39 -0.02; Al(s) 2.39 6.62 -0.13; Al(s) 5.34 7.50 -0.08"}}, "notes": ["ScCp2Cl* is taken as it lands from the gas, with no full bond from its Sc to the slab. A form with one may be much lower, and may be the one in which it lands on another face.", "Whatever has over nine atoms other than H is in a wider cell than the rest. Each energy is taken against its own cell's clean slab."], "run_times": ["a search for a fragment's poses with the learned potential PET-MAD (134 atoms): 1,449 s on 16 vCPUs (Intel Xeon).", "a search for a step's saddles with the learned potential PET-MAD (137 atoms): 2,078 s on 16 vCPUs (Intel Xeon).", "rev-vdW-DF2 search for a saddle and its ends in our DFT code, with the learned potential PET-MAD choosing the steps, 2 runs (137 atoms): 1,606 to 2,862 s each on 16 vCPUs (Intel Xeon).", "rev-vdW-DF2 relaxation of a slab in our DFT code (112 atoms): 53 s on 16 vCPUs (AMD EPYC).", "rev-vdW-DF2 single point on a slab in our DFT code, with a search for lower electronic states, 3 runs (112 to 137 atoms): 47 to 405 s each on 16 vCPUs (AMD EPYC).", "r²SCAN+rVV10 single point on a slab in our DFT code, with a search for lower electronic states, 2 runs (112 to 137 atoms): 153 to 397 s each on 16 vCPUs (AMD EPYC, Intel Xeon).", "optB88-vdW single point on a slab in our DFT code, with a search for lower electronic states, 2 runs (112 to 137 atoms): 37 to 54 s each on 16 vCPUs (AMD EPYC).", "RPBE single point on a slab in our DFT code, with a search for lower electronic states, 2 runs (112 to 137 atoms): 37 to 59 s each on 16 vCPUs (AMD EPYC, Intel Xeon).", "searches for saddles and their ends with a learned potential, and not DFT (137 atoms): 27 s on one shared H100.", "rev-vdW-DF2 force constants of an adsorbate by finite differences in our DFT code, 5 runs (137 atoms): 619 to 1,767 s each on 16 vCPUs (AMD EPYC, Intel Xeon)."]}